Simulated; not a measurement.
{"formula": "Sb2Te3", "space_group": "C2/m", "property": "effective masses", "method": {"name": "r²SCAN+rVV10 without spin–orbit coupling or phonons, as the bare bands' conductivity masses, averaged over each edge's carriers at 300 K", "program": "The DFT code and BoltzTraP2 26.3.1", "known_error": "In our tests against HSE06 with spin–orbit coupling, r²SCAN's mean masses were 8% off for the electrons of 12 semiconductors and 13% off for the holes of nine, which were mostly too light."}, "notes": ["A carrier's mass is the harmonic mean over directions.", "The distance to the next band is the least at one k-point, among the states within 0.1 eV of the edge.", "Spin–orbit coupling on its heavy atoms can change the masses markedly.", "Coordinates of k are in the reciprocal axes of the conventional cell.", "The remaining notes are on the crystal's structure and ground state.", "A crystal with this formula and space group has been made, but this one began from another, predicted structure, and needn't have the same arrangement of atoms.", "The ground state's two gaps alone don't show whether spin–orbit coupling has inverted the bands.", "Without spin–orbit coupling, a narrow gap in r²SCAN+rVV10 of a compound of Sb, Te, Hg or Tl can be too wide as well as too narrow.", "With spin–orbit coupling a gap in r²SCAN+rVV10 is usually too narrow, unless the bands are inverted, so it needn't be nearer the real one than the gap without."], "values": {"electron_mass_mₑ": 0.18, "electron_masses_by_direction_mₑ": {"at 7° from [10−1]": 0.067, "along b": 0.94, "at 14° from [101]": 1.3}, "electron_density_of_states_mass_mₑ": 0.42, "effective_density_of_conduction_states_at_300_K_per_cm3": 6.9e+18, "conduction_bottom_at": "zone-boundary point k = (1, 0, 0)", "distance_to_the_next_conduction_band_eV": 0.4, "hole_mass_mₑ": 0.24, "hole_masses_by_direction_mₑ": {"at 22° from the normal to the ab plane": 0.16, "along b": 0.21, "at 11° from [10−1]": 0.94}, "hole_density_of_states_mass_mₑ": 0.59, "effective_density_of_valence_states_at_300_K_per_cm3": 1.1e+19, "valence_top_at": "near k = (0.32, 0, −0.4)", "distance_to_the_next_valence_band_eV": 0.31}, "measured": ["Measured on Sb2Te3 (trigonal, R-3m): hole mass 0.34 m_e (density-of-states).", "Measured on Sb2Te3 (R-3m): hole mass 0.14 m_e (in the basal plane, lower valence band, cyclotron mass, B parallel to c).", "Measured on Sb2Te3 (R-3m): hole mass 0.34 m_e (300 K).", "Measured on Sb2Te3 (R-3m): hole mass 0.2 m_e (single crystal, in the basal plane, p-type, one type of hole, reflectivity).", "Measured on Sb2Te3 (R-3m): hole mass 0.049 m_e (in the basal plane, upper valence band, cyclotron mass, B parallel to c)."], "structure": {"cell": {"a": 15.027, "b": 4.264, "c": 10.442, "beta": 95.76}, "sites": [["Sb", "4i", 0.1138, 0, 0.4514], ["Sb", "4i", 0.3021, 0, 0.8606], ["Te", "4i", 0.1225, 0, 0.9608], ["Te", "4i", 0.2798, 0, 0.3412], ["Te", "4i", 0.4718, 0, 0.7117]], "relaxed_in": "r²SCAN+rVV10", "starting_structure": "a calculated one from the Alexandria database"}, "ground_state": {"method": "r²SCAN+rVV10", "program": "dft", "energy_above_hull_meV_per_atom": 0, "magnetic_order": "none"}, "run_times": {"this_property": ["r²SCAN+rVV10 single point with band energies, 6 runs (10 atoms, 80 k-points): from 12 s (bands at 50 k-points) to 23 s (bands at 320 k-points) on 16 vCPUs (AMD EPYC), summing to 2.0 min.", "r²SCAN+rVV10 single point with band energies (10 atoms, 80 k-points, bands at 1 k-point): 17 s on 4 vCPUs (AMD EPYC).", "BoltzTraP2, band interpolation and Boltzmann transport (10 atoms, 4 bands, 821 irreducible k-points): 25 s on 4 vCPUs (Intel Xeon).", "Together these used 34 vCPU-minutes."]}}